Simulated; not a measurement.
{"material": "Ag(001) on ScB₂(10−11) (aluminium diboride structure)", "family": "metal films on borides", "design": {"metal": "Ag(001)", "substrate": "ScB2(10-11)"}, "interface": "Ag(001) on ScB₂(10−11) (aluminium diboride structure)", "metal_structure": "fcc", "model": "A clean film on a clean face, at 0 K. It is strained to a common cell with at least six of its atoms to a layer, and never to a smaller one or a multiple of that, even where the two lattices match, so it usually meets the face at many different sites. The work of adhesion is the work to part them, or twice the metal's surface energy if that is less. The contact angle follows from it by the Young–Dupré equation.", "method": "r²SCAN+rVV10 with PAW at 450 eV, in the DFT code. The learned potential PET-MAD searched for the face's reconstruction and the film's placing, and DFT relaxed the lowest that it found, with the ceramic's lower half held and the film's outer layers rigid. There is no dipole correction. Each material's crystal and surface energy, and an insulator's band edges, were calculated once beforehand, and aren't among this design's timed runs.", "check_against_measurements": {"summary": "The work of adhesion was compared with published wetting, mostly read at second hand (Samsonov 1973, Passerone 2006 and 2007, and others). Nearly all is of liquid drops, whose works were divided by 0.78, the median ratio of the liquids' measured tensions to the calculated surface energies. On 18 pairs, changes were 1.21 J/m² off, against 1.36 for predicting none. All 18 were calculated to wet fully, though 13 were measured at over 90°, perhaps on oxidised faces. Each value is then twice the metal's surface energy, whatever the substrate. With one disputed pair, Cu on TiB₂, the method is no better than predicting no change. The height is unchecked. Those pairs are all on TiB₂, ZrB₂ and HfB₂, so the other borides are unchecked, as are films of Sb, Bi and compounds.", "properties": {"work of adhesion": {"bar": "missed, with an error in a change of 1.21 J/m² where at most 0.45 was allowed, and 55% of signs right where 80% were needed", "least_change_taken_as_resolved": "1.3 J/m²"}}}, "known_limit": "The work to part is the strained film's, while the metal's surface energy is the unstrained one. The contact angle, the cap on the work of adhesion and any interface energy therefore mix the two, and may be biased where the strain changes the film's area by over 5%, as it does in this cell. The size of that bias wasn't calculated.", "work_of_adhesion_J_per_m2": 2.22, "work_to_part_J_per_m2": 2.22, "work_to_part_before_sides_relax_J_per_m2": 2.32, "work_to_part_by_PET_MAD_J_per_m2": 1.93, "given_back_as_sides_relax_J_per_m2": {"film": 0.04, "ceramic": 0.06}, "contact_angle_degrees": 44, "metal_surface_energy_J_per_m2": 1.29, "ceramic_surface_energy_mean_of_both_faces_J_per_m2": 2.68, "first_layer_above_highest_ceramic_atom_angstrom": 2.07, "first_layer_to_nearest_ceramic_atom": {"Ag–B": {"least_angstrom": 2.27, "mean_angstrom": 2.55, "film_atoms": 8, "film_atoms_near_the_least": 5, "near_means_within_angstrom": 0.35}, "Ag–Sc": {"least_angstrom": 2.83, "mean_angstrom": 2.92, "film_atoms": 8, "film_atoms_near_the_least": 7, "near_means_within_angstrom": 0.35}}, "in_the_top_angstrom_of_a_cell_of_the_bare_face": "2 B and 1 Sc", "area_angstrom2": 69.8, "film_principal_strains": [0.0485, 0.0019], "angle_as_laid_between_film_shortest_in_plane_bond_and_face_shortest_repeat_degrees": 22.0, "k_mesh": [4, 3, 1], "crystals": ["ScB₂ is indexed in P6/mmm, with a = 3.139 Å, c = 3.518 Å, as DFT relaxed it. It started from the Crystallography Open Database's entry 1510831, which PET-MAD relaxed first."], "structure_relaxed_by_PET_MAD": {"cell_angstrom": [[-5.76, 2.96, 0.0], [-6.294, -8.881, 0.0], [0.0, 0.0, 26.02]], "elements": ["B", "B", "B", "B", "B", "Sc", "Sc", "Sc", "Sc", "Sc", "B", "B", "B", "B", "B", "B", "B", "B", "B", "B", "Sc", "Sc", "Sc", "Sc", "Sc", "B", "B", "B", "B", "B", "B", "B", "B", "B", "B", "Sc", "Sc", "Sc", "Sc", "Sc", "B", "B", "B", "B", "B", "B", "B", "B", "B", "B", "Sc", "Sc", "Sc", "Sc", "Sc", "B", "B", "B", "B", "B", "Ag", "Ag", "Ag", "Ag", "Ag", "Ag", "Ag", "Ag", "Ag", "Ag", "Ag", "Ag", "Ag", "Ag", "Ag", "Ag", "Ag", "Ag", "Ag", "Ag", "Ag", "Ag", "Ag", "Ag", "Ag", "Ag", "Ag", "Ag", "Ag", "Ag", "Ag", "Ag"], "positions_angstrom": [[-11.331, -5.664, 5.5], [-7.661, -2.703, 5.5], [-6.616, -5.664, 5.5], [-3.991, 0.257, 5.5], [-2.946, -2.703, 5.5], [-8.921, -4.813, 5.573], [-5.251, -1.853, 5.573], [-4.206, -4.813, 5.573], [-7.876, -7.773, 5.573], [-6.296, 1.108, 5.573], [-5.549, -6.952, 5.987], [-7.639, -1.031, 5.987], [-6.594, -3.991, 5.987], [-3.969, 1.929, 5.987], [-2.924, -1.031, 5.987], [-10.193, -3.598, 7.416], [-6.523, -0.637, 7.416], [-5.478, -3.598, 7.416], [-9.148, -6.558, 7.416], [-1.808, -0.637, 7.416], [-11.54, -5.739, 7.844], [-7.87, -2.778, 7.844], [-6.825, -5.739, 7.844], [-4.2, 0.182, 7.844], [-3.155, -2.778, 7.844], [-9.186, -4.908, 8.146], [-5.516, -1.948, 8.146], [-4.471, -4.908, 8.146], [-8.141, -7.868, 8.146], [-6.561, 1.013, 8.146], [-8.159, -4.545, 9.611], [-4.49, -1.586, 9.612], [-3.447, -4.544, 9.613], [-7.115, -7.507, 9.61], [-5.534, 1.378, 9.611], [-4.758, -6.672, 9.948], [-6.85, -0.748, 9.935], [-5.802, -3.71, 9.93], [-9.473, -6.668, 9.925], [-2.13, -0.754, 9.947], [-11.85, -5.846, 10.327], [-8.185, -2.892, 10.325], [-7.14, -5.852, 10.329], [-4.513, 0.063, 10.329], [-3.467, -2.885, 10.334], [-10.792, -5.468, 11.775], [-7.116, -2.504, 11.746], [-6.082, -5.479, 11.776], [-3.444, 0.449, 11.755], [-2.415, -2.518, 11.793], [-8.422, -4.633, 12.16], [-4.785, -1.677, 12.157], [-3.718, -4.646, 12.131], [-7.416, -7.602, 12.128], [-5.776, 1.275, 12.136], [-5.037, -6.768, 12.386], [-7.128, -0.842, 12.342], [-6.075, -3.809, 12.289], [-9.746, -6.763, 12.289], [-2.396, -0.852, 12.358], [-12.663, -6.127, 14.522], [-9.611, -6.08, 14.46], [-12.336, -2.989, 14.337], [-15.598, -8.95, 14.496], [-12.713, -9.104, 14.495], [-15.541, -5.967, 14.312], [-15.811, -12.087, 14.522], [-18.61, -8.977, 14.383], [-13.973, -4.553, 16.449], [-11.07, -4.602, 16.465], [-8.044, -4.611, 16.443], [-17.041, -7.531, 16.465], [-14.129, -7.531, 16.494], [-11.158, -7.568, 16.439], [-17.184, -10.469, 16.445], [-14.257, -10.542, 16.464], [-12.573, -6.067, 18.482], [-9.626, -6.067, 18.482], [-12.44, -3.107, 18.482], [-15.654, -9.028, 18.482], [-12.707, -9.028, 18.482], [-15.52, -6.067, 18.482], [-15.787, -11.988, 18.482], [-18.6, -9.028, 18.482], [-13.98, -4.587, 20.52], [-11.033, -4.587, 20.52], [-8.086, -4.587, 20.52], [-17.06, -7.547, 20.52], [-14.114, -7.547, 20.52], [-11.167, -7.547, 20.52], [-17.194, -10.508, 20.52], [-14.247, -10.508, 20.52]]}, "structure_relaxed_by_DFT": {"cell_angstrom": [[-5.76, 2.96, 0.0], [-6.294, -8.881, 0.0], [0.0, 0.0, 26.02]], "elements": ["B", "B", "B", "B", "B", "Sc", "Sc", "Sc", "Sc", "Sc", "B", "B", "B", "B", "B", "B", "B", "B", "B", "B", "Sc", "Sc", "Sc", "Sc", "Sc", "B", "B", "B", "B", "B", "B", "B", "B", "B", "B", "Sc", "Sc", "Sc", "Sc", "Sc", "B", "B", "B", "B", "B", "B", "B", "B", "B", "B", "Sc", "Sc", "Sc", "Sc", "Sc", "B", "B", "B", "B", "B", "Ag", "Ag", "Ag", "Ag", "Ag", "Ag", "Ag", "Ag", "Ag", "Ag", "Ag", "Ag", "Ag", "Ag", "Ag", "Ag", "Ag", "Ag", "Ag", "Ag", "Ag", "Ag", "Ag", "Ag", "Ag", "Ag", "Ag", "Ag", "Ag", "Ag", "Ag", "Ag"], "positions_angstrom": [[-11.331, -5.664, 5.5], [-7.661, -2.703, 5.5], [-6.616, -5.664, 5.5], [-3.991, 0.257, 5.5], [-2.946, -2.703, 5.5], [-8.921, -4.813, 5.573], [-5.251, -1.853, 5.573], [-4.206, -4.813, 5.573], [-7.876, -7.773, 5.573], [-6.296, 1.108, 5.573], [-5.549, -6.952, 5.987], [-7.639, -1.031, 5.987], [-6.594, -3.991, 5.987], [-3.969, 1.929, 5.987], [-2.924, -1.031, 5.987], [-10.193, -3.598, 7.416], [-6.523, -0.637, 7.416], [-5.478, -3.598, 7.416], [-9.148, -6.558, 7.416], [-1.808, -0.637, 7.416], [-11.54, -5.739, 7.844], [-7.87, -2.778, 7.844], [-6.825, -5.739, 7.844], [-4.2, 0.182, 7.844], [-3.155, -2.778, 7.844], [-9.186, -4.908, 8.146], [-5.516, -1.948, 8.146], [-4.471, -4.908, 8.146], [-8.141, -7.868, 8.146], [-6.561, 1.013, 8.146], [-8.148, -4.54, 9.597], [-4.48, -1.581, 9.596], [-3.435, -4.54, 9.598], [-7.105, -7.502, 9.596], [-5.523, 1.382, 9.598], [-4.743, -6.667, 9.914], [-6.834, -0.744, 9.902], [-5.784, -3.704, 9.9], [-9.456, -6.662, 9.897], [-2.116, -0.748, 9.911], [-11.842, -5.84, 10.311], [-8.178, -2.888, 10.314], [-7.124, -5.849, 10.315], [-4.504, 0.067, 10.315], [-3.455, -2.88, 10.312], [-10.752, -5.449, 11.708], [-7.078, -2.49, 11.698], [-6.043, -5.468, 11.736], [-3.41, 0.46, 11.712], [-2.378, -2.502, 11.735], [-8.403, -4.639, 12.142], [-4.773, -1.683, 12.136], [-3.701, -4.635, 12.116], [-7.402, -7.604, 12.116], [-5.763, 1.289, 12.128], [-4.997, -6.754, 12.343], [-7.086, -0.827, 12.288], [-6.042, -3.801, 12.244], [-9.711, -6.752, 12.239], [-2.368, -0.842, 12.308], [-12.644, -6.137, 14.525], [-9.618, -6.149, 14.423], [-12.37, -3.052, 14.335], [-15.612, -8.989, 14.481], [-12.696, -9.149, 14.447], [-15.518, -6.03, 14.286], [-15.838, -12.131, 14.466], [-18.626, -9.041, 14.34], [-13.974, -4.573, 16.396], [-11.065, -4.633, 16.398], [-8.054, -4.626, 16.371], [-17.046, -7.558, 16.397], [-14.132, -7.565, 16.417], [-11.153, -7.608, 16.38], [-17.191, -10.501, 16.372], [-14.265, -10.578, 16.381], [-12.571, -6.088, 18.346], [-9.624, -6.088, 18.346], [-12.438, -3.127, 18.346], [-15.652, -9.048, 18.346], [-12.705, -9.048, 18.346], [-15.518, -6.088, 18.346], [-15.785, -12.008, 18.346], [-18.599, -9.048, 18.346], [-13.978, -4.607, 20.384], [-11.031, -4.607, 20.384], [-8.084, -4.607, 20.384], [-17.058, -7.568, 20.384], [-14.112, -7.568, 20.384], [-11.165, -7.568, 20.384], [-17.192, -10.528, 20.384], [-14.245, -10.528, 20.384]]}, "run_times": ["search of a film's placings with PET-MAD (92 atoms): 52 s on 16 vCPUs (AMD EPYC).", "r²SCAN+rVV10 relaxation of a slab, 5 runs (32 to 92 atoms): 42 to 239 s each on 16 vCPUs (AMD EPYC, Intel Xeon)."]}